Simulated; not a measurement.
{"formula": "RbMgNiCl6", "space_group": "C2", "property": "relaxed structure and formation energy", "method": {"name": "r²SCAN+U+rVV10 (U = 2.4 eV on Ni)", "program": "dft", "known_error": "On oxides and halides with a U in our tests, it missed measured formation enthalpies by 0.03 eV per atom and volumes by 2% on average. Its competing phases and elements may have used any of our builds. Put on one zero, their energies agreed within 0.13 meV per atom in nine of ten, but about one magnetic run in fifty ended in another state."}, "notes": ["A learned potential took the relaxation's first steps, and DFT finished it. No distortion of lower symmetry was looked for, except any that an order of spins or orbitals brings, so the crystal may be unstable against one.", "The hull is built from a list of measured and predicted phases of these elements, in the same method. Most of those were relaxed by a learned potential and then loosely by DFT, which in a few left the potential's cell as it was.", "The energies of the metals with a U, and of O₂, F₂ and Cl₂, each have a shift that is fitted to measured formation enthalpies.", "A label such as Cl1 counts that element's sites, in the structure's order.", "The formation energy is relative to bcc Rb, hcp Mg, Ni's fitted energy and Cl₂'s fitted energy.", "Our list of phases has no other structure of this formula, so none was compared.", "Its gap is called direct or indirect in the zone of the magnetic cell, which is twice as large as the crystal's primitive cell and folds its bands.", "In our tests on five chlorides and bromides, the gap in r²SCAN with a U was up to 1.5 eV too narrow.", "r²SCAN+U+rVV10 can choose the wrong magnetic order, or give one to a crystal that really has none."], "caution": "Some of these results are doubtful; see the notes after them.", "structure": {"cell": {"a": 6.411, "b": 10.413, "c": 7.311, "beta": 92.71}, "sites": [["Rb", "2a", 0, 0, 0], ["Mg", "2b", 0, 0.6713, 0.5], ["Ni", "2b", 0, 0.3256, 0.5], ["Cl", "4c", 0.1371, 0.4821, 0.6805], ["Cl", "4c", 0.1727, 0.1778, 0.6763], ["Cl", "4c", 0.2002, 0.8118, 0.7036]], "relaxed_in": "r²SCAN+U+rVV10 (U = 2.4 eV on Ni)", "before_relaxation": {"source": "a calculated one from the Alexandria database", "space_group": "C2", "cell": {"a": 6.501, "b": 10.651, "c": 7.421, "beta": 92.35}, "sites": [["Rb", "2a", 0, 0, 0], ["Mg", "2b", 0, 0.6702, 0.5], ["Ni", "2b", 0, 0.3274, 0.5], ["Cl", "4c", 0.1299, 0.4802, 0.6775], ["Cl", "4c", 0.1688, 0.1833, 0.6723], ["Cl", "4c", 0.198, 0.8095, 0.702]]}}, "values": {"formation_energy_eV_per_atom": -1.486, "energy_above_hull_meV_per_atom": 111, "band_gap_eV": 0.49, "gap_is_direct": false, "least_direct_gap_eV": 0.51, "density_g_per_cm3": 2.6, "volume_Å3_per_atom": 27.08, "magnetic_order": "antiferromagnetic", "kind_of_order_is_decided_in_this_method": true, "net_moment_μB_per_formula_unit": 0.0, "dimensions_of_bonding": 3, "is_polar": true, "nearest_neighbours_Å": {"Ni–Cl": 2.25, "Mg–Cl": 2.41, "Rb–Cl": 3.22}, "neighbours": {"Rb": "6 Cl (2 at 3.22, 2 at 3.23 and 2 at 3.24 Å)", "Mg": "6 Cl (2 at 2.41, 2 at 2.51 and 2 at 2.52 Å) [MgCl₆ octahedron, angles 76 to 105°]", "Ni": "6 Cl (2 at 2.25, 2 at 2.26 and 2 at 2.49 Å) [NiCl₆ octahedron, uneven bonds, angles 86 to 96°]", "Cl1": "1 Ni at 2.25 Å, 1 Mg at 2.51 Å and 1 Rb at 3.22 Å", "Cl2": "1 Ni at 2.26 Å, 1 Mg at 2.52 Å and 1 Rb at 3.24 Å", "Cl3": "1 Mg at 2.41 Å, 1 Ni at 2.49 Å and 1 Rb at 3.23 Å"}, "shortest_distances_of_other_pairs_Å": {"Mg–Ni": 3.59}, "lowest_mixture_of_other_formulas": [{"formula": "NiCl2", "space_group": "R-3m", "share_of_atoms": 0.333, "formation_energy_eV_per_atom": -1.039, "structure_is_from": "the Materials Project"}, {"formula": "RbMgCl3", "space_group": "P6_3/mmc", "share_of_atoms": 0.278, "formation_energy_eV_per_atom": -2.24, "structure_is_from": "the Materials Project"}, {"formula": "RbCl3", "space_group": "Pnma", "share_of_atoms": 0.222, "formation_energy_eV_per_atom": -1.216, "structure_is_by_analogy": true}, {"formula": "MgCl2", "space_group": "R-3m", "share_of_atoms": 0.167, "formation_energy_eV_per_atom": -2.155, "structure_is_from": "the Materials Project"}], "energy_above_that_mixture_meV_per_atom": 111}, "notes_on_the_results": {"notes": ["Through its 6 Cl, Mg shares edges with 3 Ni. Through its 6 Cl, Ni shares edges with 3 Mg. That count leaves out Rb.", "Occupations of the d shells' natural orbitals, out of 1 for each spin, with U = 2.4 eV on Ni: Ni, majority 1.00 × 4, 0.76 and minority 1.00 × 3, 0.35, 0.24.", "The electrons with a U may settle in several states, and this is the lowest that a search found in this cell."]}, "run_times": {"relaxation_and_ground_state": ["The learned potential PET-OMat, first guess at the structure, which DFT may not use (9 atoms): 9 s on 4 vCPUs (Intel Xeon).", "r²SCAN+U+rVV10 single point, 10 runs: from 17 s (9 atoms, 48 k-points, light settings) to 36 s (9 atoms, 4×4×4 k-mesh, spin-polarised, light settings) on 4 vCPUs (Intel Xeon), summing to 5.1 min.", "r²SCAN+U+rVV10 single point, 9 runs (spin-polarised): from 10 s (18 atoms, 24 k-points, light settings) to 26 s (18 atoms, 96 k-points) on 16 vCPUs, summing to 2.8 min.", "r²SCAN+U+rVV10 search for the lowest filling of the orbitals, 3 runs (spin-polarised, light settings): from 41 s to 85 s (both of those: 9 atoms, 12 k-points) on 4 vCPUs (Intel Xeon), summing to 3.0 min.", "r²SCAN+U+rVV10 relaxation (9 atoms, 72 k-points, spin-polarised, 7 steps): 26 s on 16 vCPUs (Intel Xeon).", "r²SCAN+U+rVV10 single point with band energies, 2 runs (18 atoms, 96 k-points, spin-polarised): 40 s (bands at 93 k-points) and 2.4 min (bands at 107 k-points) on 16 vCPUs.", "Together these used 2.2 vCPU-hours."]}}